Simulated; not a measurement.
{"formula": "V2Mo3Ru", "space_group": "I4_1/amd", "property": "relaxed structure and formation energy", "method": {"name": "r²SCAN", "program": "dft", "known_error": "On alloys and other crystals with few anions or none in our tests, it missed measured formation enthalpies by 0.05 eV per atom and volumes by 1.5% on average. Its competing phases and elements may have used any of our builds. Put on one zero, their energies agreed within 0.13 meV per atom in nine of ten, but about one magnetic run in fifty ended in another state."}, "notes": ["A learned potential took the relaxation's first steps, and DFT finished it. No distortion of lower symmetry was looked for, except any that an order of spins or orbitals brings, so the crystal may be unstable against one.", "The hull is built from a list of measured and predicted phases of these elements, in the same method. Most of those were relaxed by a learned potential and then loosely by DFT, which in a few left the potential's cell as it was.", "In our tests the cohesive energies of 22 transition metals missed by 0.4 eV per atom on average, and a compound carries its elements' errors in proportion.", "The states at the Fermi level are averaged over about 0.1 eV.", "A label such as Mo1 counts that element's sites, in the structure's order.", "The formation energy is relative to bcc V, bcc Mo and hcp Ru.", "Our list of phases has no other structure of this formula, so none was compared."], "values": {"formation_energy_eV_per_atom": -0.125, "energy_above_hull_meV_per_atom": 81, "cohesive_energy_eV_per_atom": 5.55, "band_gap_eV": 0.0, "states_at_fermi_level_per_eV_per_atom": 0.62, "unenhanced_sommerfeld_coefficient_mJ_per_K2_per_mol_of_atoms": 1.47, "density_g_per_cm3": 9.39, "volume_Å3_per_atom": 14.46, "magnetic_order": "none", "dimensions_of_bonding": 3, "is_polar": false, "nearest_neighbours_Å": {"Mo–Mo": 2.63, "V–Mo": 2.64, "V–Ru": 2.66}, "neighbours": {"V": "10 Mo (4 at 2.64 to 2.66 and 6 at 3.06 to 3.11 Å), 2 V at 2.65 Å and 2 Ru at 2.66 Å", "Mo1": "6 V (4 at 2.66 and 2 at 3.08 Å), 4 Mo at 2.67 Å and 4 Ru at 3.06 Å", "Mo2": "4 Mo (2 at 2.63 and 2 at 2.67 Å), 7 V (2 at 2.64, 4 at 3.06 and 1 at 3.11 Å) and 3 Ru (2 at 2.67 and 1 at 3.06 Å)", "Ru": "4 V at 2.66 Å and 10 Mo (4 at 2.67 and 6 at 3.06 Å)"}, "lowest_mixture_of_other_formulas": [{"formula": "V2MoRu", "space_group": "Fm-3m", "share_of_atoms": 0.667, "formation_energy_eV_per_atom": -0.309, "structure_is_from": "the Materials Project"}, {"formula": "Mo", "share_of_atoms": 0.333}], "energy_above_that_mixture_meV_per_atom": 81}, "structure": {"origin_choice": 2, "cell": {"a": 4.332, "c": 18.495}, "sites": [["V", "8e", 0, 0.25, 0.0414], ["Mo", "4a", 0, 0.75, 0.125], ["Mo", "8e", 0, 0.25, 0.2098], ["Ru", "4b", 0, 0.25, 0.375]], "relaxed_in": "r²SCAN", "before_relaxation": {"source": "a calculated one from the Alexandria database", "space_group": "I4_1/amd", "origin_choice": 2, "cell": {"a": 4.354, "c": 18.642}, "sites": [["V", "8e", 0, 0.25, 0.0411], ["Mo", "4a", 0, 0.75, 0.125], ["Mo", "8e", 0, 0.25, 0.2098], ["Ru", "4b", 0, 0.25, 0.375]]}}, "notes_on_the_results": {"notes": ["No lower state came from starting with parallel or opposed spins."]}, "run_times": {"relaxation_and_ground_state": ["The learned potential PET-OMat, first guess at the structure, which DFT may not use (12 atoms): 9 s on 4 vCPUs (AMD EPYC).", "r²SCAN single point, 10 runs (12 atoms): from 11 s (243 k-points, light settings) to 51 s (243 k-points, spin-polarised, light settings) on 4 vCPUs (Intel Xeon), summing to 4.1 min.", "r²SCAN single point, 2 runs (24 atoms, 100 k-points, spin-polarised, light settings): 30 to 37 s each on 16 vCPUs (Intel Xeon).", "r²SCAN relaxation, 2 runs (12 atoms): 11 s (243 k-points, 6 steps) and 14 s (512 k-points, 5 steps) on 16 vCPUs (Intel Xeon).", "r²SCAN single point with band energies (12 atoms, 243 k-points, bands at 127 k-points): 21 s on 16 vCPUs (Intel Xeon).", "Together these used 47 vCPU-minutes."]}}